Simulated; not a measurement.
{"material": "amorphous Ge₃₆Sb₃₂Te₃₂", "nominal_atomic_percent": {"Ge": 36.0, "Sb": 32.0, "Te": 32.0}, "how_its_cells_were_made": "A learned potential (a NEP) cooled 6 melts of about 100 atoms (starting temperature 1200 K) at 0.7 K/ps, under 0.3 GPa, and another, PET-MAD, annealed them. VASP, in r²SCAN+rVV10 without spin, then relaxed each glass's atoms and volume at 0 K. The melts were cooled under a load, which was chosen to bring six trial glasses near their measured densities. So fast a quench leaves more disorder than a real glass has, and the composition may really crystallise or unmix.", "cells": 6, "density": {"method": "The volume that VASP's r²SCAN+rVV10 gave after the learned potential's quench.", "known_error": "It was about 4% under the measured density in 32 chalcogenide glasses and films.", "g_per_cm3": 5.68}, "thermal_conductivity": {"method": "Calculated by the harmonic theory of Allen and Feldman, in r²SCAN+rVV10 without spin, by our plane-wave PAW DFT code. That relaxed each cell's atoms again at its volume, to 0.003 eV/Å, and found its force constants by perturbation theory, at 300 eV and Γ. They were interpolated to 4×4×4 wavevectors. The long-ranged forces of the Born charges are left out in every cell, where the filled and empty levels at that k-point, which may be a defect's, lie within 0.5 eV, and the levels there are smeared by 0.05 eV. A mode's diffusivity sums its couplings to the others by the heat flux, and we gave that sum's delta function a Gaussian's standard deviation of 0.33 to 0.34 meV, which is four spacings of the lower half of the modes. The modes have Bose–Einstein statistics, and the structure is frozen at every temperature. Anharmonicity, the long free paths of sound waves, any electrons' heat and a film's interfaces are left out.", "known_error": "It usually reads low, and it failed its check on changes. For about 35 chalcogenide glasses and films at room temperature, it gave a median of about 0.75 of the measured value, and 0.6 to 1.15 for eight in ten. Most bulk selenides read about 0.7, as did Ge₂Sb₂Te₅, the best-measured film, while one laboratory's films and two Te-rich glasses mostly read high. It followed the changes among bulk Ge–Ga–Se glasses, but among like tellurides it did worse than assuming none. Other temperatures are unchecked, and many such glasses soften or crystallise below 600 K.", "numerical_tests": "In tests on about ten chalcogenide cells, another k-point moved the value at 300 K by up to 4%, and the recommended 500 eV by about 1% at most. Leaving out the Born charges' forces lowered it by 2 to 6%. VASP's force constants, with our own sum, gave 7% more in one cell. Twice the atoms moved GeSe₂'s by −1 ± 3%.", "cautions": ["Some of these results are doubtful; see the notes after them."], "at_300_k_w_per_m_k": 0.16, "its_standard_error_over_the_cells": 0.003, "by_cell_at_300_k_w_per_m_k": {"1": 0.171, "2": 0.159, "3": 0.164, "4": 0.158, "5": 0.155, "6": 0.154}, "thermal_diffusivity_at_300_k_mm2_per_s": 0.124, "by_temperature_w_per_m_k": {"100 K": 0.149, "150 K": 0.156, "200 K": 0.158, "250 K": 0.16, "300 K": 0.16, "400 K": 0.161, "500 K": 0.161, "600 K": 0.161}, "notes_on_the_results": {"cautions": ["In cell 5, some interpolated modes away from Γ are imaginary, and are left out."]}}, "minimum_thermal_conductivity": {"method": "Cahill and Pohl's formula, for comparison, with the speeds of sound from Voigt's averages of VASP's r²SCAN+rVV10 elastic constants. For those a learned potential proposed how the ions follow a strain.", "known_error": "It reads high. For about 35 chalcogenides, the value at 300 K was a median 1.3 times the measured one, and 1.1 to 2.1 for eight in ten. Such cells' Young's moduli average about 14% under the measured ones, so the speeds are probably a little low.", "longitudinal_and_transverse_speeds_km_per_s": [2.7, 1.52], "at_300_k_w_per_m_k": 0.32, "at_high_temperature_w_per_m_k": 0.32}, "thermodynamics": {"method": "Our harmonic sums over the same r²SCAN+rVV10 modes of our DFT code, at constant volume.", "known_error": "They weren't checked against measurements. They leave out anharmonicity, expansion, the glass transition and the configurational entropy.", "heat_capacity_j_per_g_k": {"100 K": 0.182, "150 K": 0.207, "200 K": 0.219, "250 K": 0.224, "300 K": 0.227, "400 K": 0.231, "500 K": 0.232, "600 K": 0.233}, "vibrational_entropy_at_300_k_j_per_k_and_mole_of_atoms": 44.9, "zero_point_energy_mev_per_atom": 21.7}, "vibrations": {"method": "Our sums over the same harmonic r²SCAN+rVV10 modes and Allen–Feldman diffusivities of our DFT code, with the cells pooled. A participation ratio is 1 where all atoms share a mode's energy equally.", "known_error": "They weren't checked against measurements. In four cells of various glasses, VASP's wavenumbers agreed within about 5 cm⁻¹ (root mean square). So small a cell describes the lowest band poorly, and overstates a localised mode's participation ratio.", "columns": ["per cent of the modes", "their mean diffusivity in mm²/s", "per cent of the conductivity at 300 K", "their mean participation ratio at Γ"], "by_wavenumber_per_cm": {"0 to 20": [1.9, 0.623, 9.7, 0.3], "20 to 40": [9.4, 0.31, 24.2, 0.43], "40 to 60": [14.7, 0.22, 26.9, 0.47], "60 to 80": [15.3, 0.168, 21.3, 0.48], "80 to 100": [8.4, 0.098, 6.7, 0.35], "100 to 120": [5.5, 0.058, 2.6, 0.21], "120 to 140": [7.3, 0.05, 3.0, 0.22], "140 to 160": [8.7, 0.035, 2.4, 0.19], "160 to 180": [7.7, 0.023, 1.4, 0.14], "180 to 200": [6.0, 0.015, 0.7, 0.09], "200 to 220": [6.7, 0.015, 0.8, 0.1], "220 to 240": [3.9, 0.007, 0.2, 0.06], "240 to 260": [3.3, 0.005, 0.1, 0.05], "260 to 280": [1.2, 0.002, 0.0, 0.04], "280 to 300": [0.1, 0.0, 0.0, 0.03]}}, "run_times": ["r²SCAN+rVV10 relaxation, perturbation theory and Allen–Feldman sums in our DFT code, 6 runs (100 atoms): 910 to 1,225 s each on 16 vCPUs (AMD EPYC)."]}